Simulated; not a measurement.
{"material": "amorphous SiO₂/largely crystalline HfO₂ with an oxide layer of 50% Ca and 50% Mg", "family": "dipole layers between amorphous silica and largely crystalline hafnia", "design": {"dopant": "Mg", "codopant": "Ca", "share": 50}, "added_cations_1e14_per_cm2": {"Ca": 3.63, "Mg": 3.63}, "method": "Learned potentials made this structure. NEP89 quenched the two films, and PET-MAD relaxed them, and then, with every mass set to 25 u, melted the middle of the stack at 5000 K, held it at 3200 K for 4.5 ps, cooled it to 1400 K in 9 ps and then to 100 K, and relaxed it. r²SCAN at 500 eV (PAW, Γ point, dipole correction) then relaxed it for up to 12 steps, towards 0.12 eV/Å. Atoms tagged 0 stayed where the potentials put them, and those tagged 2 moved as one body. The undoped stacks' and crystalline oxides' values were calculated beforehand in the DFT code, with the same PAW files. A threshold shift is the vacuum step of a blank, which is the same stack with a layer of HfO₂, less this stack's.", "check_against_measurements": "This method missed its check: for six elements, differences between mean shifts were 0.32 V off, where 0.25 was allowed and predicting no change gives 0.44. That supports a large change's direction, and not its size. The other quantities are unchecked. No measured shift was compared for Ca.", "limits": "There is no silicon channel, gate metal or fixed charge, and the layer was put at the interface by hand. The potentials have no explicit long-range electrostatics. PET-MAD's energies favour large dipoles more than r²SCAN's do, so it probably exaggerates differences between layers. The slab's free faces can set its gap. The melt's height is fixed by an assumed volume for each oxide, which the added thickness mostly repeats.", "note": "This is one small glass. Its step scatters from glass to glass by 0.6 to 1.2 V, depending on the layer, so only the mean of many is a prediction. A state's shares are as the DFT code divides it among the atoms, and another division would give other shares.", "zero_of_the_shifts": "The blank only adds HfO₂ to HfO₂, which should shift nothing, yet its vacuum step lies 0.26 ± 0.05 V from that of the stack with no layer, for an unknown cause. So the zero of these shifts is unsure by about that much, and those from the blank were mostly more negative than the measured ones.", "threshold_shift_of_all_cells_V": {"mean": -0.598, "standard_error": 0.076, "cells": 128, "mean_from_the_stack_with_no_layer": -0.333}, "r2SCAN": {"vacuum_step_hafnia_less_silica_eV": -1.053, "slab_gap_eV": 3.003, "highest_filled_state_shares": {"O": 0.94, "Si": 0.0, "Hf": 0.01, "Mg": 0.03, "Ca": 0.02}, "lowest_empty_state_shares": {"O": 0.4, "Si": 0.0, "Hf": 0.6, "Mg": 0.0, "Ca": 0.0}, "threshold_shift_V": -0.622, "largest_force_left_eV_per_angstrom": 0.113, "dopants": {"Ca": {"effective_coordination_number": 4.23, "oxygen_bond_angstrom": 2.291, "share_of_its_oxygens_on_Si": 0.71, "share_of_its_oxygens_on_Hf": 0.29}, "Mg": {"effective_coordination_number": 4.35, "oxygen_bond_angstrom": 2.0, "share_of_its_oxygens_on_Si": 0.56, "share_of_its_oxygens_on_Hf": 0.5}}, "Si_O_Si_bridges": 41, "oxygens_on_one_Si": 14, "O_O_bonds": 0}, "structure_from_the_learned_potentials": {"cell_angstrom": [10.5, 10.5, 29.0], "elements": "O O O Si O O O Si Si Si O O O O Si O O O O O O O O O O Si Si O O O Si Si O Si O O Si O O O Si Si Si O Si O O Si O O O O O O O O Si O Si O O Si Si O Si O Si Si O Si O O O Hf O O Hf O O Hf O O O Hf O O Hf Hf Hf O O Hf Hf O O O Hf Hf O O O O O O O Hf O Hf Hf Hf O O O O O O O Hf O O Hf O O Hf O Hf O O O Hf Hf O Hf O O O O O O O O Hf Hf O Mg Ca O Ca O Mg O O Mg O Mg O O O Ca Ca", "tags": "1001110110101101100000101001101011100010000010100111001000101100001101112212211111121222211122112122221221111212122211112211211111112121122221211111111111111111", "positions_angstrom": [[6.552, 1.236, 12.142], [8.244, 7.063, 5.483], [1.873, 1.411, 7.302], [1.394, 10.217, 15.358], [2.612, 4.89, 12.67], [2.938, 0.579, 12.081], [1.326, 9.439, 7.572], [7.26, 5.714, 11.559], [9.918, 2.49, 9.967], [7.905, 9.722, 8.779], [4.689, 8.989, 12.881], [9.821, 8.393, 6.762], [8.526, 5.306, 15.003], [0.19, 7.639, 13.13], [4.308, 3.884, 6.692], [2.233, 9.931, 9.872], [9.053, 2.677, 15.082], [9.495, 9.501, 9.108], [7.973, 9.884, 5.568], [5.726, 4.216, 5.968], [7.394, 2.097, 5.836], [3.8, 10.243, 7.797], [0.361, 4.445, 14.149], [7.485, 3.846, 7.885], [7.407, 5.722, 9.844], [7.238, 3.66, 6.272], [0.405, 1.994, 7.052], [0.813, 1.826, 10.685], [8.754, 5.874, 12.074], [1.698, 5.361, 8.039], [5.013, 7.336, 12.847], [2.68, 9.256, 8.419], [4.091, 3.985, 10.795], [1.624, 0.388, 11.079], [8.63, 1.761, 10.582], [7.784, 0.582, 7.898], [1.443, 4.853, 6.508], [3.001, 4.612, 5.997], [6.12, 2.474, 9.891], [8.394, 4.509, 5.494], [8.338, 4.94, 8.743], [3.43, 1.327, 7.692], [1.965, 6.646, 8.978], [0.536, 7.417, 9.035], [3.714, 10.289, 13.316], [4.382, 4.26, 8.296], [9.5, 4.109, 9.782], [0.031, 8.687, 8.164], [7.431, 8.528, 7.74], [0.573, 10.02, 11.906], [4.298, 6.656, 11.556], [1.056, 9.328, 16.702], [0.649, 3.451, 6.415], [0.347, 5.81, 5.705], [7.03, 10.232, 10.049], [4.195, 2.248, 6.605], [9.213, 5.822, 6.02], [9.158, 5.789, 7.647], [9.662, 4.201, 15.175], [9.852, 1.128, 6.172], [9.728, 0.654, 17.144], [10.249, 9.179, 13.02], [8.248, 0.815, 6.344], [3.086, 7.684, 8.359], [8.273, 8.459, 6.325], [10.147, 2.132, 8.447], [3.376, 5.349, 11.384], [4.703, 3.189, 9.514], [3.798, 1.894, 9.164], [7.067, 1.306, 10.646], [2.2, 5.963, 10.407], [6.602, 7.131, 12.43], [9.252, 1.054, 21.241], [5.329, 9.891, 21.942], [8.235, 2.728, 18.244], [4.055, 2.748, 23.139], [5.528, 6.212, 21.629], [7.382, 10.32, 16.049], [0.412, 2.208, 19.438], [3.697, 4.667, 19.049], [4.889, 4.844, 17.343], [1.637, 7.159, 19.673], [6.383, 4.521, 12.088], [2.948, 7.774, 22.886], [9.535, 7.895, 20.796], [1.16, 4.424, 21.446], [5.422, 2.678, 21.599], [7.882, 1.012, 22.777], [0.491, 6.421, 21.429], [2.085, 6.366, 15.917], [2.818, 1.921, 18.141], [4.241, 6.626, 16.293], [2.708, 4.427, 22.748], [3.509, 9.729, 23.334], [9.082, 3.793, 20.877], [7.269, 6.91, 20.598], [0.09, 2.623, 21.706], [1.079, 0.543, 18.18], [6.128, 8.16, 22.431], [6.977, 5.999, 23.126], [3.915, 4.332, 21.103], [6.443, 4.397, 21.222], [3.14, 3.667, 15.496], [8.842, 9.533, 22.739], [1.254, 8.369, 21.976], [8.13, 1.668, 16.455], [8.512, 8.065, 15.243], [1.136, 6.235, 17.72], [9.856, 3.762, 18.88], [8.103, 7.633, 22.3], [4.697, 0.843, 14.024], [9.251, 2.682, 23.258], [0.002, 9.992, 14.508], [1.577, 2.757, 23.311], [1.679, 6.183, 23.19], [1.232, 0.766, 21.77], [7.933, 8.726, 18.165], [8.599, 7.033, 19.11], [10.367, 4.211, 16.777], [5.243, 9.447, 19.557], [10.34, 9.862, 21.177], [3.982, 7.802, 21.227], [6.139, 7.379, 16.475], [4.195, 0.84, 19.089], [6.266, 0.069, 23.517], [6.506, 3.857, 18.036], [5.15, 2.884, 19.333], [10.488, 9.816, 19.268], [3.144, 6.413, 18.048], [3.481, 8.04, 19.243], [6.065, 9.2, 17.472], [5.27, 0.558, 17.483], [8.014, 4.325, 22.624], [9.873, 7.274, 17.414], [6.546, 0.95, 21.212], [10.133, 5.697, 19.472], [4.855, 6.217, 19.655], [6.776, 2.764, 23.107], [9.407, 6.058, 22.636], [3.932, 0.952, 21.263], [4.133, 6.04, 23.148], [9.365, 9.121, 16.6], [2.808, 1.148, 22.91], [6.419, 2.819, 16.382], [8.67, 7.168, 13.529], [4.246, 1.89, 15.962], [1.734, 4.39, 18.423], [0.382, 5.616, 12.137], [7.756, 5.464, 18.067], [2.19, 4.98, 14.521], [4.129, 8.473, 17.275], [1.67, 1.164, 16.036], [7.856, 6.505, 16.26], [4.516, 6.72, 14.25], [1.764, 3.149, 16.722], [8.678, 9.201, 12.763], [2.661, 9.983, 19.093], [2.618, 9.741, 14.398], [6.876, 10.044, 13.593], [5.189, 2.894, 12.778]]}, "structure_after_r2SCAN": {"cell_angstrom": [10.5, 10.5, 29.0], "elements": "O O O Si O O O Si Si Si O O O O Si O O O O O O O O O O Si Si O O O Si Si O Si O O Si O O O Si Si Si O Si O O Si O O O O O O O O Si O Si O O Si Si O Si O Si Si O Si O O O Hf O O Hf O O Hf O O O Hf O O Hf Hf Hf O O Hf Hf O O O Hf Hf O O O O O O O Hf O Hf Hf Hf O O O O O O O Hf O O Hf O O Hf O Hf O O O Hf Hf O Hf O O O O O O O O Hf Hf O Mg Ca O Ca O Mg O O Mg O Mg O O O Ca Ca", "tags": "1001110110101101100000101001101011100010000010100111001000101100001101112212211111121222211122112122221221111212122211112211211111112121122221211111111111111111", "positions_angstrom": [[6.604, 1.278, 12.148], [8.244, 7.063, 5.483], [1.873, 1.411, 7.302], [1.434, 10.277, 15.295], [2.647, 4.917, 12.637], [2.969, 0.627, 12.036], [1.326, 9.439, 7.572], [7.297, 5.781, 11.52], [9.932, 2.507, 9.962], [7.905, 9.722, 8.779], [4.712, 9.041, 12.805], [9.821, 8.393, 6.762], [8.555, 5.416, 14.919], [0.239, 7.683, 13.094], [4.308, 3.884, 6.692], [2.242, 9.951, 9.859], [9.061, 2.777, 14.993], [9.495, 9.501, 9.108], [7.973, 9.884, 5.568], [5.726, 4.216, 5.968], [7.394, 2.097, 5.836], [3.8, 10.243, 7.797], [0.384, 4.53, 14.07], [7.485, 3.846, 7.885], [7.412, 5.759, 9.81], [7.238, 3.66, 6.272], [0.405, 1.994, 7.052], [0.838, 1.868, 10.67], [8.795, 5.954, 12.007], [1.698, 5.361, 8.039], [5.044, 7.393, 12.775], [2.68, 9.256, 8.419], [4.131, 3.999, 10.787], [1.648, 0.433, 11.052], [8.651, 1.767, 10.571], [7.784, 0.582, 7.898], [1.443, 4.853, 6.508], [3.001, 4.612, 5.997], [6.132, 2.466, 9.881], [8.394, 4.509, 5.494], [8.338, 4.94, 8.743], [3.43, 1.327, 7.692], [1.965, 6.646, 8.978], [0.536, 7.417, 9.035], [3.748, 10.338, 13.264], [4.382, 4.26, 8.296], [9.494, 4.12, 9.763], [0.031, 8.687, 8.164], [7.431, 8.528, 7.74], [0.601, 10.051, 11.854], [4.321, 6.689, 11.501], [1.084, 9.402, 16.64], [0.649, 3.451, 6.415], [0.347, 5.81, 5.705], [7.033, 10.241, 10.048], [4.195, 2.248, 6.605], [9.213, 5.822, 6.02], [9.158, 5.789, 7.647], [9.682, 4.294, 15.093], [9.852, 1.128, 6.172], [9.773, 0.76, 17.053], [10.286, 9.22, 12.974], [8.248, 0.815, 6.344], [3.086, 7.684, 8.359], [8.273, 8.459, 6.325], [10.147, 2.132, 8.447], [3.418, 5.369, 11.359], [4.717, 3.182, 9.51], [3.798, 1.894, 9.164], [7.092, 1.313, 10.643], [2.222, 5.955, 10.391], [6.627, 7.192, 12.356], [9.286, 1.155, 21.161], [5.363, 9.992, 21.862], [8.278, 2.843, 18.14], [4.089, 2.849, 23.059], [5.562, 6.313, 21.549], [7.423, 10.414, 15.994], [0.448, 2.314, 19.347], [3.732, 4.77, 18.971], [4.93, 4.951, 17.257], [1.676, 7.262, 19.595], [6.432, 4.584, 12.059], [2.982, 7.875, 22.805], [9.567, 8.003, 20.714], [1.194, 4.525, 21.366], [5.456, 2.779, 21.519], [7.916, 1.113, 22.697], [0.525, 6.522, 21.349], [2.123, 6.455, 15.848], [2.854, 2.035, 18.075], [4.283, 6.729, 16.226], [2.742, 4.528, 22.668], [3.543, 9.83, 23.254], [9.12, 3.893, 20.792], [7.303, 7.001, 20.523], [0.124, 2.724, 21.626], [1.122, 0.647, 18.108], [6.162, 8.261, 22.35], [7.011, 6.1, 23.046], [3.948, 4.432, 21.023], [6.477, 4.498, 21.142], [3.17, 3.742, 15.422], [8.876, 9.634, 22.659], [1.288, 8.47, 21.896], [8.166, 1.766, 16.382], [8.536, 8.166, 15.182], [1.174, 6.35, 17.638], [9.891, 3.869, 18.802], [8.137, 7.734, 22.22], [4.734, 0.882, 13.977], [9.285, 2.782, 23.178], [0.048, 10.064, 14.435], [1.611, 2.858, 23.231], [1.713, 6.284, 23.11], [1.266, 0.866, 21.69], [7.955, 8.821, 18.11], [8.629, 7.128, 19.043], [10.387, 4.317, 16.684], [5.275, 9.551, 19.488], [10.374, 9.963, 21.097], [4.016, 7.902, 21.147], [6.175, 7.482, 16.398], [4.221, 0.941, 19.016], [6.3, 0.17, 23.436], [6.534, 3.947, 17.943], [5.194, 2.983, 19.246], [10.515, 9.934, 19.188], [3.183, 6.515, 17.971], [3.514, 8.138, 19.171], [6.096, 9.296, 17.413], [5.283, 0.644, 17.407], [8.048, 4.426, 22.544], [9.89, 7.37, 17.342], [6.579, 1.051, 21.132], [10.169, 5.8, 19.395], [4.891, 6.311, 19.569], [6.81, 2.865, 23.027], [9.441, 6.158, 22.556], [3.966, 1.053, 21.183], [4.167, 6.141, 23.068], [9.388, 9.224, 16.542], [2.842, 1.249, 22.83], [6.448, 2.902, 16.299], [8.727, 7.209, 13.495], [4.273, 1.973, 15.896], [1.764, 4.502, 18.33], [0.421, 5.662, 12.076], [7.782, 5.562, 17.999], [2.214, 5.062, 14.475], [4.162, 8.574, 17.199], [1.714, 1.23, 15.961], [7.895, 6.604, 16.203], [4.561, 6.779, 14.178], [1.796, 3.239, 16.651], [8.718, 9.233, 12.708], [2.701, 10.085, 19.007], [2.661, 9.783, 14.347], [6.925, 10.061, 13.576], [5.266, 2.956, 12.787]]}, "run_times": ["melt and quench of 2 cells with the learned potential PET-MAD, 64 runs (160 atoms): 2,110 to 10,808 s each on 4 vCPUs (AMD EPYC, Intel Xeon).", "r²SCAN relaxation, 128 runs (160 atoms): 82 to 822 s each on 16 vCPUs (AMD EPYC, Intel Xeon).", "HSE06 single point, 4 runs (160 atoms): 378 to 899 s each on 16 vCPUs (AMD EPYC, Intel Xeon)."]}